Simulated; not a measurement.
{"formula": "Gd5Sn3O", "space_group": "I4/mcm", "property": "Mössbauer parameters", "of": {"nucleus": "155Gd"}, "method": {"name": "r²SCAN", "program": "dft", "known_error": "In our tests its isomer shifts missed 17 measured ones by 0.02 mm/s on average, of a range of 0.7."}, "notes": ["The parameters are for atoms at rest. Velocities are for the γ ray of 86.5 keV. The coupling is eQVzz, for the ground level's tabulated quadrupole moment Q of +1270 mb (Stone, IAEA, INDC(NDS)-0833, 2021). A site's number counts its element's sites in the structure's order.", "The isomer shift is against a source in SmPd₃, from the density at the nucleus by a straight line that is fitted to the measured shifts of 17 sites. Thirteen of those sites are in closely related silicides, and none is in an oxide. In our tests on three metals, Vzz was 0.4 to 1.6 times the measured one.", "Spin–orbit coupling is left out, which can move the gradients at and beside Gd and Sn. In our tests it moved some heavy elements' by next to nothing, and Bi's in Bi₂Se₃ by over half.", "The gradients are those of the magnetic state, whose order, uneven filling of the orbitals or slight distortion can give a site a gradient or an asymmetry that the structure's symmetry forbids.", "The remaining notes are on the crystal's structure and ground state.", "r²SCAN can choose the wrong magnetic order in a metal."], "values": {"sites": {"Gd1": {"isomer_shift_mm_per_s": 0.43, "quadrupole_coupling_mm_per_s": 6.36, "Vzz_1e21_V_per_m2": 14.5, "asymmetry": 0, "Vzz_axis": "along c"}, "Gd2": {"isomer_shift_mm_per_s": 0.47, "quadrupole_coupling_mm_per_s": -5.02, "Vzz_1e21_V_per_m2": -11.4, "asymmetry": 0.21, "Vzz_axis": "towards a neighbouring O"}}, "mean_isomer_shift_mm_per_s": 0.46}, "structure": {"cell": {"a": 8.144, "c": 14.338}, "sites": [["Gd", "4c", 0, 0, 0], ["Gd", "16l", 0.1558, 0.6558, 0.1532], ["Sn", "4a", 0, 0, 0.25], ["Sn", "8h", 0.3669, 0.8669, 0], ["O", "4b", 0, 0.5, 0.25]], "relaxed_in": "r²SCAN", "starting_structure": "a guess, made by putting other elements into another crystal's structure, and relaxing or resizing it with learned potentials"}, "ground_state": {"method": "r²SCAN", "program": "dft", "energy_above_hull_meV_per_atom": 0, "magnetic_order": "ferromagnetic"}, "notes_on_the_results": {"notes": ["No hyperfine field is given, since in our tests at Eu and Gd its contact part was 3 to 8 times the whole measured field."]}, "run_times": {"this_property": ["r²SCAN single point with electric field gradients, 2 runs (18 atoms, spin-polarised): 67 s (200 k-points) and 2.3 min (432 k-points) on 16 vCPUs (AMD EPYC)."]}}